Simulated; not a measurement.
{"formula": "Zr2Cd", "space_group": "I4/mmm", "property": "shifts of the vibrations at Γ with pressure", "method": {"name": "harmonic modes at Γ, from force constants by perturbation theory in r²SCAN, in cells with 2% less and more volume, with the shape and atoms relaxed", "program": "The DFT code, with our own scripts for the modes and their slopes", "known_error": "In our only test on a metal, Sb, the slope was nearly twice the measured one, while in 14 insulators without moments, half of 62 measured slopes, all under 10 cm⁻¹ per GPa, were met within 0.4."}, "notes": ["A Grüneisen parameter is −d ln ν/d ln V, and a slope is that times the frequency over the bulk modulus, both at zero pressure and 0 K.", "In our tests, two codes' Grüneisen parameters differed by up to 0.15 for lines above 170 cm⁻¹, and mostly by up to 0.4 for those from 90 to 150, and none under 90 was compared. For a line near 90 cm⁻¹ that pressure softens fast, they were −5.9 and −4.4.", "In our tests on 20 non-magnetic metals in r²SCAN, 1.5 times the k-points along each axis changed the highest line's Grüneisen parameter by 3% or less in 18, and by 10 and 14% in the other two.", "The k-points can move a metal's low modes far: in our tests a denser mesh raised one by half in one metal, and made a large imaginary one real in another."], "caution": "Some of these results are doubtful; see the notes after them.", "structure": {"cell": {"a": 3.091, "c": 13.974}, "sites": [["Zr", "4e", 0, 0, 0.3313], ["Cd", "2a", 0, 0, 0]], "relaxed_in": "r²SCAN", "starting_structure": "a calculated one from the Materials Project"}, "values": {"highest_mode_slope_cm-1_per_GPa": 2.6, "highest_mode_gruneisen_parameter": 1.3, "least_gruneisen_parameter_of_modes_from_50_cm-1": 0.3, "modes": [{"frequency_cm-1": 99, "symmetry": "Eu", "allowed_in": "infrared", "gruneisen_parameter": 2.0, "slope_cm-1_per_GPa": 2.3, "kinetic_energy_and_motion": "Cd 62%, Zr 38%"}, {"frequency_cm-1": 132, "symmetry": "Eg", "allowed_in": "Raman", "gruneisen_parameter": 0.3, "slope_cm-1_per_GPa": 0.5, "kinetic_energy_and_motion": "Zr 100%"}, {"frequency_cm-1": 143, "symmetry": "A2u", "allowed_in": "infrared", "gruneisen_parameter": 2.1, "slope_cm-1_per_GPa": 3.5, "kinetic_energy_and_motion": "Cd 62%, Zr 38%"}, {"frequency_cm-1": 171, "symmetry": "A1g", "allowed_in": "Raman", "gruneisen_parameter": 1.3, "slope_cm-1_per_GPa": 2.6, "kinetic_energy_and_motion": "Zr 100%"}], "bulk_modulus_GPa": 85, "percent_change_of_axes_for_1_percent_of_volume": {"a": 0.36, "c": 0.27}}, "ground_state": {"method": "r²SCAN", "program": "dft", "energy_above_hull_meV_per_atom": 0, "magnetic_order": "none"}, "notes_on_the_results": {"notes": ["If it's really a metal, free electrons largely hide the infrared lines.", "A separate calculation of its harmonic spectrum, by frozen waves, found no imaginary mode at its own wavevectors."]}, "run_times": {"this_property": ["r²SCAN relaxation in a fixed cell, 7 runs (3 atoms, 3,087 k-points): from 5 s (1 step) to 12 s (2 steps) on 16 vCPUs (Intel Xeon), summing to 59 s.", "r²SCAN DFPT Γ-point phonons with their ground state, 3 runs (3 atoms, 3,087 k-points): 5.1 to 5.7 min each on 16 vCPUs (Intel Xeon), summing to 17 min.", "Together these used 4.7 vCPU-hours."]}}